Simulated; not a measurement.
{"formula": "Ta3Te2", "space_group": "I4/mmm", "property": "electric field gradients and quadrupole couplings", "method": {"name": "r²SCAN+rVV10", "program": "dft", "known_error": "In our tests on 74 crystals, 83 quadrupole couplings of various elements lay typically 10% from the measured ones, and within 25% four times in five, though small ones can be far off."}, "notes": ["The gradients are for atoms at rest. Vzz is the tensor's principal value of largest size. A coupling is the size of eQVzz/h, for the isotope's tabulated quadrupole moment Q (Stone, IAEA, INDC(NDS)-0833, 2021). A site's number counts its element's sites in the structure's order.", "Spin–orbit coupling is left out, which can move the gradients at and beside Ta and Te. In our tests it moved some heavy elements' by next to nothing, and Bi's in Bi₂Se₃ by over half."], "caution": "Some of these results are doubtful; see the notes after them.", "values": {"sites": {"Ta1": {"Vzz_1e21_V_per_m2": 31.4, "asymmetry": 0.0, "Vzz_axis": "along c (towards a neighbouring Te)", "isotope": "181Ta", "quadrupole_coupling_size_MHz": 2408, "highest_NQR_line_MHz": 516}, "Ta2": {"Vzz_1e21_V_per_m2": -3.87, "asymmetry": 0.0, "Vzz_axis": "along c (towards a neighbouring Ta)", "isotope": "181Ta", "quadrupole_coupling_size_MHz": 297, "highest_NQR_line_MHz": 63.6}, "Te": {"Vzz_1e21_V_per_m2": 9.11, "asymmetry": 0.0}}}, "structure": {"cell": {"a": 3.475, "c": 18.498}, "sites": [["Ta", "2a", 0, 0, 0], ["Ta", "4e", 0, 0, 0.4196], ["Te", "4e", 0, 0, 0.1625]], "relaxed_in": "r²SCAN+rVV10", "starting_structure": "a calculated one from the Alexandria database"}, "ground_state": {"method": "r²SCAN+rVV10", "program": "dft", "energy_above_hull_meV_per_atom": 16, "magnetic_order": "none"}, "notes_on_the_results": {"notes": ["By Löwdin's projections, Ta1's d orbitals hold 4.20 electrons, and dxy + dx²−y² − (dxz + dyz)/2 − dz² is +0.01, with z along the axis of Vzz; Ta2's d orbitals hold 4.15 electrons, and dxy + dx²−y² − (dxz + dyz)/2 − dz² is −0.11, with z along the axis of Vzz. These counts move charge from anions to cations, so they compare only between sites with like neighbours, and to about 0.03 electron. A positive imbalance makes Vzz more positive, but uneven p orbitals, which aren't counted, often outweigh it.", "At Te, a coarser mesh of k-points may change the gradient by up to a quarter, or by 0.04 × 10²¹ V/m² where it is small."]}, "run_times": {"this_property": ["r²SCAN+rVV10 single point with electric field gradients (5 atoms, 3,456 k-points): 11 s on 16 vCPUs (AMD EPYC).", "r²SCAN+rVV10 single point with electric field gradients (5 atoms, 1,944 k-points): 16 s on 4 vCPUs (AMD EPYC).", "r²SCAN+rVV10 single point (5 atoms, 800 k-points): 10 s on 4 vCPUs (AMD EPYC).", "Together these used 4.7 vCPU-minutes."]}}